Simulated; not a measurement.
{"formula": "Sr4SnTe5", "space_group": "I4/mmm", "property": "Seebeck coefficient against doping and temperature", "of": {"carriers": "holes"}, "method": {"name": "Boltzmann equation at a constant relaxation time, on r²SCAN's bands with spin–orbit coupling and without rVV10", "program": "The DFT code and BoltzTraP2 26.3.1", "known_error": "In our tests on 18 doped crystals with gaps under 1 eV in r²SCAN, it missed 76 measured coefficients by 24 μV/K in the median, and nine in ten by under 100. Our checks add no k-points between the lines that a note describes, so a value can occasionally be off by several times what they show, above all where many bands cross near an edge, as in a supercell."}, "notes": ["Each mass is that of one parabolic band with as many holes and the same conductivity or Seebeck coefficient. Those are of the holes alone, and count the undoped crystal's own among them.", "While one sign of carrier conducts, the coefficient depends on how the relaxation time changes with energy, and not on its length. The second set of values has scattering in proportion to the density of states, which in doped crystals missed measurements by more, nearly always falling short, and sometimes had the wrong sign.", "Doping only moves the Fermi level in the static crystal's bands, which is crude at 10²¹ per cm³. Phonon drag and polarons are left out, and whether the crystal can be so doped or so heated isn't calculated.", "The remaining notes are on the crystal's structure and ground state.", "Without spin–orbit coupling, a narrow gap in r²SCAN+rVV10 of a compound of Sb, Te, Hg or Tl can be too wide as well as too narrow.", "With spin–orbit coupling a gap in r²SCAN+rVV10 is usually too narrow, so it needn't be nearer the real one than the gap without."], "caution": "Some of these results are doubtful; see the notes after them.", "values": {"net_doping_per_cm3": [1e+18, 1e+19, 1e+20, 1e+21], "seebeck_coefficient_microvolt_per_K": {"300 K": [393, 196, 41, 36], "600 K": [463, 266, 101, 56], "900 K": [478, 331, 164, 68]}, "seebeck_coefficient_with_scattering_by_density_of_states_microvolt_per_K": {"300 K": [379, 181, 16, 44], "600 K": [433, 235, 46, 24], "900 K": [438, 274, 84, 11]}, "seebeck_coefficient_by_axis_microvolt_per_K": {"a": {"300 K": [393, 196, 41, 36], "600 K": [463, 266, 101, 56], "900 K": [478, 331, 164, 68]}, "c": {"300 K": [408, 213, 128, 64], "600 K": [766, 580, 436, 152], "900 K": [null, 696, 473, null]}}, "conductivity_over_relaxation_time_1e18_per_ohm_m_s": {"300 K": [0.18, 1.8, 13, 75], "600 K": [0.15, 1.5, 11, 69], "900 K": [0.13, 1.2, 10, 62]}, "conductivity_over_relaxation_time_by_axis_1e18_per_ohm_m_s": {"a": {"300 K": [0.27, 2.6, 19, 110], "600 K": [0.23, 2.2, 17, 100], "900 K": [0.2, 1.8, 15, 93]}, "c": {"300 K": [7.3e-06, 7.3e-05, 0.00079, 0.21], "600 K": [1.5e-05, 0.00016, 0.0037, 0.3], "900 K": [null, 0.0007, 0.011, null]}}, "undoped_seebeck_coefficient_microvolt_per_K": {"600 K": 27, "900 K": -20}, "undoped_seebeck_coefficient_with_scattering_by_density_of_states_microvolt_per_K": {"600 K": 120, "900 K": 91}, "undoped_seebeck_coefficient_by_axis_microvolt_per_K": {"a": {"600 K": 27, "900 K": -20}, "c": {"600 K": null, "900 K": null}}, "undoped_conductivity_over_relaxation_time_1e18_per_ohm_m_s": {"600 K": 0.0017, "900 K": 0.048}, "undoped_conductivity_over_relaxation_time_by_axis_1e18_per_ohm_m_s": {"a": {"600 K": 0.0026, "900 K": 0.073}, "c": {"600 K": null, "900 K": null}}, "undoped_carriers_of_each_sign_per_cm3": {"600 K": 5900000000000000.0, "900 K": 2e+17}, "fermi_level_below_the_valence_band_top_eV": {"300 K": [-0.07, 0.0, 0.15, 0.43], "600 K": [-0.18, -0.05, 0.13, 0.43], "900 K": [-0.31, -0.13, 0.09, 0.42]}, "conductivity_mass_in_electron_masses": {"300 K": [0.16, 0.16, 0.22, 0.38], "600 K": [0.19, 0.19, 0.25, 0.41], "900 K": [0.23, 0.23, 0.28, 0.45]}, "seebeck_mass_in_electron_masses": {"300 K": [0.46, 0.43, 0.29, 1.2], "600 K": [0.39, 0.39, 0.39, 0.95], "900 K": [0.43, 0.44, 0.5, 0.78]}, "highest_power_factor_over_relaxation_time_1e10_W_per_m_K2_s": {"300 K": 22, "600 K": 34, "900 K": 44}, "doping_at_that_power_factor_per_cm3": {"300 K": 6e+20, "600 K": 6e+20, "900 K": 5e+20}, "seebeck_coefficient_at_that_power_factor_microvolt_per_K": {"300 K": 67, "600 K": 87, "900 K": 107}, "with_a_coefficient_of_at_least_100_microvolt_per_K": {"highest_power_factor_over_relaxation_time_1e10_W_per_m_K2_s": {"300 K": 6.8, "600 K": 13}, "doping_at_that_power_factor_per_cm3": {"300 K": 1e+19, "600 K": 3e+19}, "seebeck_coefficient_at_that_power_factor_microvolt_per_K": {"300 K": 174, "600 K": 167}}, "gap_of_these_bands_eV": 0.89}, "structure": {"cell": {"a": 4.669, "c": 33.121}, "sites": [["Sr", "4e", 0, 0, 0.1994], ["Sr", "4e", 0, 0, 0.4011], ["Sn", "2a", 0, 0, 0], ["Te", "2b", 0, 0, 0.5], ["Te", "4e", 0, 0, 0.0978], ["Te", "4e", 0, 0, 0.3002]], "relaxed_in": "r²SCAN+rVV10", "starting_structure": "a calculated one from the Alexandria database"}, "ground_state": {"method": "r²SCAN+rVV10", "program": "dft", "energy_above_hull_meV_per_atom": 20, "magnetic_order": "none"}, "notes_on_the_results": {"notes": ["The undoped crystal's own electrons and holes change the coefficient by 10 μV/K or more up to 10¹⁸ per cm³ at 900 K, and the second set's often at heavier doping and lower temperature too. Those values hang on the gap, and on giving electrons and holes the same relaxation time. r²SCAN usually makes a gap too narrow. HSE06 gives these bands a gap of 1.07 eV.", "The bands have a gap of 0.89 eV, against a gap of 1.03 eV without spin–orbit coupling.", "The sums count the calculated bands' states within 1.2 eV of the band edges, with BoltzTraP2's limit on the Fermi function's argument (fd._FD_XMAX) set to 60. For the second set, our script finds the mean squared velocity at each energy in bins of 0.005 meV, on up to eight randomly shifted k-meshes.", "BoltzTraP2 interpolated the bands from 639 k-points that symmetry leaves distinct, and misses further points near the edges by about 1 meV. The crystal's lattice planes lie up to 16.6 Å apart, so each k-point near a band edge was put on a line of 16 across the zone, at right angles to those planes. As a check, the sums were repeated with lines of half as many, and with a Fourier series that is smoother from one line to the next, each time with other random shifts. That changes the given tables of Seebeck coefficients and conductivities by 5% or less, with a coefficient's size taken as at least 86 μV/K and at most 500. Any that it changes by over 5%, or doesn't give, is null, as is an axis's coefficient wherever its conductivity is. So is any mass or power factor that rests on one, or itself changes by over 10%, or whose best doping isn't settled.", "The undoped values hang on the gap, and the coefficient above all on the assumption that electrons and holes have the same relaxation time. At 900 K the two sets disagree even in its sign, so the bands alone don't settle it. At 600 K they hold only for a perfect crystal, since a real one's defects can outnumber so few carriers. At 300 K so few carriers cross the gap that they aren't given.", "The values without an axis are for grains of all orientations side by side. It can conduct under 5% as well along c as it does at best, so the coefficient there is of little use, and a few carriers of the other sign can set it.", "The highest power factor is sought among the dopings of 10¹⁷ to 10²¹ per cm³ that give the coefficient the carriers' own sign, and leave the Fermi level within 0.5 eV of the gap. At 300 and 600 K its coefficient is under 100 μV/K in size, so the carriers' own conduction of heat would leave a poor thermoelectric."]}, "run_times": {"this_property": ["r²SCAN single point, 2 runs (10 atoms): 11 s (25 k-points) and 19 s (128 k-points) on 4 vCPUs (AMD EPYC).", "r²SCAN single point with band energies, 2 runs (10 atoms, 25 k-points): 13 s (bands at 14 k-points) and 25 s (bands at 50 k-points) on 4 vCPUs (AMD EPYC).", "r²SCAN+SOC single point with band energies, 4 runs (10 atoms, 25 k-points): from 19 s (bands at 62 k-points) to 1.8 min (bands at 120 k-points) on 16 vCPUs, summing to 3.3 min.", "r²SCAN+SOC single point with band energies, 2 runs (10 atoms, 25 k-points): 52 s (bands at 184 k-points) and 59 s (bands at 183 k-points) on 16 vCPUs (Intel Xeon).", "BoltzTraP2, band interpolation and Boltzmann transport, 3 runs (10 atoms, 8 bands): from 12 s (639 irreducible k-points) to 15 s (421 irreducible k-points) on 4 vCPUs (AMD EPYC), summing to 40 s.", "Together these used 90 vCPU-minutes."]}}